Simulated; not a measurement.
{"formula": "NaSr2AcO4", "space_group": "P2/m", "property": "electric field gradients and quadrupole couplings", "method": {"name": "r²SCAN", "program": "dft", "known_error": "In our tests on 74 crystals, 83 quadrupole couplings of various elements lay typically 10% from the measured ones, and within 25% four times in five, though small ones can be far off."}, "notes": ["The gradients are for atoms at rest. Vzz is the tensor's principal value of largest size. A coupling is the size of eQVzz/h, for the isotope's tabulated quadrupole moment Q (Stone, IAEA, INDC(NDS)-0833, 2021). A site's number counts its element's sites in the structure's order.", "We haven't compared a gradient at Ac with measurement, so the known error doesn't cover it.", "The values leave out spin–orbit coupling.", "The remaining notes are on the crystal's structure and ground state.", "The gap in r²SCAN is typically 20 to 30% too narrow, by our tests."], "caution": "Some of these results are doubtful; see the notes after them.", "structure": {"cell": {"a": 6.176, "b": 3.72, "c": 6.313, "beta": 107.98}, "sites": [["Na", "1a", 0, 0, 0], ["Sr", "1f", 0, 0.5, 0.5], ["Sr", "1g", 0.5, 0, 0.5], ["Ac", "1e", 0.5, 0.5, 0], ["O", "2m", 0.2565, 0, 0.7553], ["O", "2n", 0.2697, 0.5, 0.2616]], "relaxed_in": "r²SCAN", "starting_structure": "a calculated one from the Alexandria database"}, "values": {"sites": {"Na": {"Vzz_1e21_V_per_m2": -0.43, "asymmetry": 0.05, "Vzz_axis": "at 13° to its shortest bond (to O)", "isotope": "23Na", "quadrupole_coupling_size_MHz": 1.09, "highest_NQR_line_MHz": 0.546}, "Sr1": {"Vzz_1e21_V_per_m2": -5.16, "asymmetry": 0.16, "isotope": "87Sr", "quadrupole_coupling_size_MHz": 38.0, "highest_NQR_line_MHz": 6.33}, "Sr2": {"Vzz_1e21_V_per_m2": 2.57, "asymmetry": 0.93, "isotope": "87Sr", "quadrupole_coupling_size_MHz": 18.9, "highest_NQR_line_MHz": 2.92}, "Ac": {"Vzz_1e21_V_per_m2": -22.4, "asymmetry": 0.36}, "O1": {"Vzz_1e21_V_per_m2": 0.173, "asymmetry": 0.61, "isotope": "17O", "quadrupole_coupling_size_MHz": 0.107, "highest_NQR_line_MHz": 0.03}, "O2": {"Vzz_1e21_V_per_m2": -1.92, "asymmetry": 0.13, "isotope": "17O", "quadrupole_coupling_size_MHz": 1.19, "highest_NQR_line_MHz": 0.356}}}, "ground_state": {"method": "r²SCAN", "program": "dft", "energy_above_hull_meV_per_atom": 49, "magnetic_order": "none"}, "notes_on_the_results": {"notes": ["Where the asymmetry is near 1, Vzz's sign and axis say little."]}, "run_times": {"this_property": ["r²SCAN single point with electric field gradients (8 atoms, 250 k-points): 19 s on 4 vCPUs (Intel Xeon)."]}}